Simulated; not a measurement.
{"formula": "Sc4Ge3", "space_group": "I-43d", "property": "band gap", "method": {"name": "HSE06, without phonons or spin–orbit coupling", "program": "dft", "known_error": "In our tests HSE06 closed several narrow gaps, of up to 0.3 eV, and an optical one of 0.75 eV. A zero can also be false where the real crystal has a lower symmetry."}, "caution": "The crystal's structure or ground state is in some doubt; see the notes after the results.", "structure": {"cell": {"a": 8.256}, "sites": [["Sc", "16c", 0.0681, 0.0681, 0.0681], ["Ge", "12a", 0.375, 0, 0.25]], "relaxed_in": "r²SCAN", "starting_structure": "a calculated one from the Open Quantum Materials Database"}, "values": {"band_gap_eV": 0.0}, "ground_state": {"method": "r²SCAN", "program": "dft", "energy_above_hull_meV_per_atom": 0, "band_gap_eV": 0.0, "magnetic_order": "none"}, "notes_on_the_results": {"notes": ["The valence and conduction bands overlap, by at least 0.25 eV.", "The remaining notes are on the crystal's structure and ground state.", "The ground state's bands, in r²SCAN, touch or overlap only slightly, and that functional can close a real gap."]}, "run_times": {"this_property": ["HSE06 single point with band energies (14 atoms, 4×4×4 k-mesh, bands at 4 k-points): 2.1 min on 16 vCPUs (Intel Xeon)."]}}